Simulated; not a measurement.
{"formula": "NpAm2O6", "space_group": "P-3m1", "property": "relaxed structure and formation energy", "method": {"name": "r²SCAN", "program": "dft", "known_error": "On compounds of Pa to Cm in our tests, with or without rVV10, it missed over 50 measured formation enthalpies by 0.07 to 0.08 eV per atom and 147 volumes by 2.2% on average."}, "notes": ["DFT took every step of the relaxation. No distortion of lower symmetry was looked for, except any that an order of spins or orbitals brings, so the crystal may be unstable against one.", "The values with spin–orbit coupling rest on a further run, with no atom moved and the spins started along c. All the others leave it out. With Pa to Cm we haven't tested the coupling's effect on the formation energy against measurement, and it can differ much between functionals and between programs.", "The hull is built from a list of measured and predicted phases of these elements, in the same method. Most of those were relaxed by a learned potential and then loosely by DFT, which in a few left the potential's cell as it was.", "In our tests the cohesive energies of Th to Cm missed by up to 1 eV per atom.", "The density takes Am's mass number as 243.", "The states at the Fermi level are averaged over about 0.1 eV.", "A label such as O1 counts that element's sites, in the structure's order.", "Nearly all the compounds of Am from which the hull is built are copies of like elements' compounds, so a missing competing phase is likelier than usual.", "A partly filled 5f shell has several states in r²SCAN, and a calculation can end in one that is up to 0.1 eV per atom above the lowest, with another gap and another ranking of the magnetic orders. In our tests against measurement, r²SCAN bound trivalent americium too weakly, by about 0.8 eV for each Am atom, and tetravalent by 0.4. So it can make americium divalent where it really isn't.", "The moments on neptunium and americium are the spins alone, without the orbital moment, which opposes the spin and is usually as large or larger. The real moments on neptunium and americium, and their order, may be quite different, or they may vanish.", "r²SCAN can give a metal moments that are too large, or that the real one lacks, and can choose the wrong order."], "structure": {"cell": {"a": 3.83, "c": 9.257}, "sites": [["Np", "1a", 0, 0, 0], ["Am", "2d", "1/3", "2/3", 0.3333], ["O", "2c", 0, 0, 0.2391], ["O", "2d", "1/3", "2/3", 0.0736], ["O", "2d", "1/3", "2/3", 0.5851]], "relaxed_in": "r²SCAN", "before_relaxation": {"source": "a guess, made by putting other elements into another crystal's structure, with its cell estimated from like compounds, by learned potentials and a fit to DFT's volumes", "space_group": "P-3m1", "cell": {"a": 3.799, "c": 9.287}, "sites": [["Np", "1a", 0, 0, 0], ["Am", "2d", "1/3", "2/3", 0.3335], ["O", "2c", 0, 0, 0.2488], ["O", "2d", "1/3", "2/3", 0.0812], ["O", "2d", "1/3", "2/3", 0.5828]]}}, "values": {"formation_energy_eV_per_atom": -3.317, "energy_above_hull_meV_per_atom": 10, "cohesive_energy_eV_per_atom": 6.2, "band_gap_eV": 0.0, "states_at_fermi_level_per_eV_per_atom": 0.7, "unenhanced_sommerfeld_coefficient_mJ_per_K2_per_mol_of_atoms": 1.65, "density_g_per_cm3": 11.57, "volume_Å3_per_atom": 13.06, "magnetic_order": "ferromagnetic", "kind_of_order_is_decided_in_this_method": true, "net_moment_μB_per_formula_unit": 13.0, "formation_energy_with_spin_orbit_eV_per_atom": -3.395, "band_gap_with_spin_orbit_eV": 0.0, "states_at_fermi_level_with_spin_orbit_per_eV_per_atom": 0.76, "dimensions_of_bonding": 3, "is_polar": false, "nearest_neighbours_Å": {"Np–O": 2.21, "Am–O": 2.33}, "neighbours": {"Np": "8 O (2 at 2.21 and 6 at 2.31 Å) [NpO₈ cube]", "Am": "8 O at 2.33 to 2.40 Å [AmO₈ cube]", "O1": "1 Np at 2.21 Å and 3 Am at 2.38 Å", "O2": "3 Np at 2.31 Å and 1 Am at 2.40 Å", "O3": "4 Am (1 at 2.33 and 3 at 2.34 Å)"}, "shortest_distances_of_other_pairs_Å": {"Np–Am": 3.8, "Am–Am": 3.8, "Np–Np": 3.83}, "lowest_mixture_of_other_formulas": [{"formula": "Np2Am3O10", "space_group": "C2/m", "share_of_atoms": 0.667, "formation_energy_eV_per_atom": -3.368, "structure_is_by_analogy": true}, {"formula": "NpAm4O10", "space_group": "C2/m", "share_of_atoms": 0.333, "formation_energy_eV_per_atom": -3.24, "structure_is_by_analogy": true}], "energy_above_that_mixture_meV_per_atom": 8}, "notes_on_the_results": {"notes": ["Through its 8 O, Np shares edges with 6 Np and 6 Am. Through its 8 O, Am shares edges with 3 Np and 9 Am.", "The search of magnetic orders also led to another form, with space group P-3m1 and 13.10 Å³ per atom, which is 4 meV per atom lower. That form is ferromagnetic, with moments of up to 5.07 μB within atomic spheres.", "The formation energy is relative to α-Np, distorted double hcp Am (antiferromagnetic in r²SCAN, unlike the real metal) and O₂ molecules.", "The crystal lies 10 meV per atom above another structure of this formula, one built by analogy in space group Immm. That structure has a formation energy of −3.326 eV per atom and 13.1 Å³ per atom, and is listed with 9 atoms in its primitive cell. On its own mesh of k-points, that structure's gap is zero in r²SCAN (a full calculation may find another magnetic order, and a gap that differs by about 1 eV).", "The relaxed crystal is itself among the listed phases, one built by analogy with a form of Ce₂ThO₆.", "Neptunium and americium have no stable isotopes, so this crystal is radioactive.", "r²SCAN puts the filled 5f levels of neptunium and americium too high and the empty ones too low, which can close a gap, and then makes its magnetic order unreliable. Such salts are usually insulators, so the real crystal may well have a gap."]}, "run_times": {"relaxation_and_ground_state": ["r²SCAN single point, 12 runs (spin-polarised): from 31 s (9 atoms, 72 k-points) to 2.9 min (9 atoms, 144 k-points, light settings) on 4 vCPUs (Intel Xeon), summing to 17 min.", "r²SCAN single point, 17 runs (spin-polarised): from 25 s (18 atoms, 441 k-points) to 10 min (36 atoms, 225 k-points) on 16 vCPUs, summing to 38 min.", "r²SCAN relaxation, 6 runs (spin-polarised): from 78 s (18 atoms, 200 k-points, 6 steps) to 20 min (36 atoms, 90 k-points, 19 steps) on 16 vCPUs, summing to 43 min.", "r²SCAN single point with band energies, 3 runs (9 atoms, 1,536 k-points, spin-polarised): from 40 s (bands at 75 k-points) to 57 s (bands at 235 k-points) on 16 vCPUs (AMD EPYC), summing to 2.4 min.", "r²SCAN single point with density of states (9 atoms, 243 k-points, 1,944-point k-mesh for the density of states, spin-polarised): 18 s on 16 vCPUs (AMD EPYC).", "r²SCAN+SOC single point with density of states (9 atoms, 243 k-points, 1,944-point k-mesh for the density of states): 76 s on 16 vCPUs (AMD EPYC).", "Together these used 24 vCPU-hours."]}}